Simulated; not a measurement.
{"material": "La₃In on Ga₂AsSb(001)", "family": "metallic compounds on III–V and II–VI semiconductors", "design": {"semiconductor": "Ga2AsSb", "face": "(001)", "contact": "La3In"}, "name": "La₃In on Ga₂AsSb(001)", "semiconductor": "Ga2AsSb", "semiconductor_face": "(001)", "contact": "La3In", "contact_structure": "relaxed from COD 1538828", "contact_space_group": "Pm-3m", "spin": "none, so any magnetic order is left out", "terminating_element": null, "segregated_element": null, "method": "Periodic cells of alternating semiconductor and contact, each with two interfaces and its own orientation of the contact, which takes the strain. The learned potential PET-MAD chose each cell's endings and arrangement. Our DFT code then relaxed all but the semiconductor's middle in r²SCAN (PAW, 480 eV). A barrier joins r²SCAN's Fermi level to the bulk's HSE06 band edges through the electrostatic potential in that middle, with spin–orbit coupling in the valence edge. It and the interface energy are means of the cell's two interfaces. The interface energy is against the bulk semiconductor and the strained contact, whose strain energy is the learned potential's, at the chemical potentials given, which are in the middle of any range that is left free, and against the pure element for any added atoms. That with no reservoir has each cell at the potentials that favour it least, of those that the two crystals allow with the difference between the two mixed elements held as given. A relaxation has settled once its forces are under 0.12 eV/Å and the next step promises under 0.03 eV, or once they are under 0.35 eV/Å and two steps have gained under 0.03 eV.", "check_against_measurements": {"summary": "This method failed its comparison with measurements on such contacts. Against 47 published barriers of cleanly laid contacts on III–V crystals, nearly all pure metals and two on an antimony-covered face, it was 0.30 eV off (root mean square), and 0.19 eV too low on average. The difference between two contacts on one crystal was 0.22 eV off, which is worse than the 0.17 eV of predicting none, though the difference between two semiconductors under one metal did beat that. These compounds, the ordered alloys and interface energies are unchecked. So these values are this method's, and aren't known to be a real contact's.", "properties": {}}, "notes": ["arsenic's chemical potential is against its layers as r²SCAN relaxed them, which lie much further apart than in grey arsenic", "every interface is clean and at 0 K; the search lets the outer 3 to 4 Å of each crystal mix, which for a reactive metal can take up most or all of the contact, as that may be only 11 Å thick", "the search is short and can miss the lowest arrangement, and the barriers have no image lowering or band bending", "the k-mesh is shifted to leave out the zone's centre, so states at a band's very edge aren't sampled; a negative barrier means that the Fermi level lies in the band, and its size is rough", "VASP supplied the band edges' small steps from the k-mesh to the true extrema, and the spin–orbit shift", "the two mixed elements' chemical potentials differ as the energies of formation of GaAs and GaSb do, or as nearly as the contact allows", "Ga₂AsSb is an ordered crystal, which stands for the alloy with equal parts", "a parent compound's calculated gap is 0.2 to 0.4 eV too narrow, so this crystal's is probably narrower than the real alloy's"], "caution": "Some of these results are doubtful; see the notes after them.", "electron_barrier_eV": -0.2, "hole_barrier_eV": 0.62, "hse06_band_gap_eV": 0.41, "interface_energy_J_per_m2": -2.11, "interface_energy_with_no_reservoir_J_per_m2": -1.86, "values_are": "means over the cells", "cells_without_a_result": 0, "barrier_standard_error_eV": 0.14, "barrier_standard_error_is": "from the 0.14 eV by which such a contact's cells usually scatter", "chemical_potentials_against_the_elements_eV": {"Ga": -0.2, "As": -0.63, "Sb": -0.2, "La": -0.26, "In": -0.79}, "cells": [{"contact_face": "(110)", "contact_strains_percent": [0.8, -5.0], "area_angstrom2": 104.6, "formula": "As29Ga48In9La35Sb25", "electron_barrier_eV": -0.2, "hole_barrier_eV": 0.62, "interface_energy_J_per_m2": -2.11, "rough_electron_barriers_at_the_semiconductors_upper_and_lower_faces_from_the_field_in_its_middle_eV": [-0.08, -0.33], "k_mesh": [4, 2, 1], "largest_force_eV_per_angstrom": 0.094, "relaxation_settled": true, "thickest_mixed_layer_angstrom": 6.7, "contact_atoms": 44, "contact_atoms_over_3.6_angstrom_from_the_semiconductors": 11, "structure_from_the_learned_potential": {"lattice_angstrom": [[8.351, 0.0, 0.0], [0.0, 12.527, 0.0], [-0.321, 1.939, 38.817]], "species": ["As", "Ga", "In", "In", "In", "La", "As", "Ga", "Ga", "Ga", "As", "La", "La", "La", "As", "La", "La", "La", "As", "Sb", "Ga", "Ga", "La", "La", "La", "Sb", "Sb", "Sb", "Sb", "Sb", "Sb", "Ga", "Ga", "Ga", "Ga", "Ga", "Ga", "As", "As", "As", "As", "As", "As", "Ga", "Ga", "Ga", "Ga", "Ga", "Ga", "Sb", "Sb", "Sb", "Sb", "Sb", "Sb", "Ga", "Ga", "Ga", "Ga", "Ga", "Ga", "As", "As", "As", "As", "As", "As", "Ga", "Ga", "Ga", "Ga", "Ga", "Ga", "Sb", "Sb", "Sb", "Sb", "Sb", "Sb", "Ga", "Ga", "Ga", "Ga", "Ga", "Ga", "As", "As", "As", "As", "As", "As", "Ga", "Ga", "Ga", "Ga", "Ga", "Ga", "Sb", "Sb", "Sb", "Sb", "Sb", "Sb", "Ga", "Ga", "Ga", "Ga", "Ga", "Ga", "La", "La", "La", "La", "As", "As", "As", "As", "La", "La", "As", "La", "As", "La", "La", "La", "In", "In", "In", "La", "La", "La", "La", "La", "La", "In", "In", "In", "La", "La", "La", "La", "La", "La", "La", "La", "La"], "cartesian_positions_angstrom": [[3.822, 10.888, -17.825], [6.168, 7.054, -16.557], [3.893, 4.782, -17.566], [6.551, 1.267, -16.951], [0.452, 8.548, -16.715], [1.199, 3.049, -16.487], [2.178, 6.325, -16.054], [4.644, 2.852, -15.869], [6.704, 4.389, -16.085], [5.998, 11.169, -16.51], [8.588, 0.444, -15.299], [3.684, 9.025, -15.334], [3.367, 0.314, -15.006], [7.755, 10.378, -14.077], [5.96, 7.677, -14.026], [0.053, 5.955, -13.976], [4.14, 5.177, -13.913], [6.884, 2.114, -13.41], [2.4, 10.665, -13.273], [1.706, 3.092, -13.188], [4.946, 11.269, -12.713], [6.34, 4.925, -11.694], [2.133, 8.55, -11.23], [2.089, 0.304, -11.143], [6.162, 8.31, -11.178], [8.196, 10.583, -10.4], [0.144, 6.13, -10.466], [4.045, 6.002, -10.468], [4.748, 2.128, -10.32], [7.73, 2.145, -10.272], [4.232, 10.597, -10.093], [-0.02, 8.354, -8.758], [8.2, 0.059, -8.629], [8.341, 4.178, -8.665], [4.159, 8.238, -8.679], [4.23, 4.116, -8.634], [4.312, 0.17, -8.54], [6.281, 0.012, -7.117], [6.287, 4.24, -7.253], [6.267, 8.321, -7.328], [2.069, 12.589, -7.368], [2.1, 4.113, -7.329], [2.059, 8.32, -7.34], [6.261, 10.405, -5.882], [6.272, 2.16, -5.864], [6.268, 6.275, -5.882], [2.088, 10.471, -5.954], [2.079, 2.087, -5.899], [2.082, 6.205, -5.928], [0.0, 10.439, -4.326], [8.351, 2.088, -4.326], [0.0, 6.264, -4.326], [4.176, 10.439, -4.326], [4.176, 2.088, -4.326], [4.176, 6.264, -4.326], [0.0, 0.0, -2.748], [8.351, 4.176, -2.748], [8.351, 8.351, -2.748], [4.176, 12.527, -2.748], [4.176, 4.176, -2.748], [4.176, 8.351, -2.748], [6.264, 0.0, -1.374], [6.264, 4.176, -1.374], [6.264, 8.351, -1.374], [2.088, 12.527, -1.374], [2.088, 4.176, -1.374], [2.088, 8.351, -1.374], [6.264, 10.439, 0.0], [6.264, 2.088, 0.0], [6.264, 6.264, 0.0], [2.088, 10.439, 0.0], [2.088, 2.088, 0.0], [2.088, 6.264, 0.0], [0.0, 10.439, 1.579], [8.351, 2.088, 1.579], [0.0, 6.264, 1.579], [4.176, 10.439, 1.579], [4.176, 2.088, 1.579], [4.176, 6.264, 1.579], [0.0, 0.0, 3.158], [8.351, 4.176, 3.158], [8.351, 8.351, 3.158], [4.176, 12.527, 3.158], [4.176, 4.176, 3.158], [4.176, 8.351, 3.158], [6.264, 0.0, 4.531], [6.264, 4.176, 4.531], [6.264, 8.351, 4.531], [2.088, 12.527, 4.531], [2.088, 4.176, 4.531], [2.088, 8.351, 4.531], [6.239, 10.401, 6.001], [6.388, 2.088, 5.79], [6.185, 6.277, 5.914], [2.093, 10.464, 5.966], [2.09, 2.094, 5.917], [2.022, 6.248, 5.826], [4.34, 2.203, 7.374], [-0.025, 6.161, 7.496], [4.014, 6.202, 7.535], [8.367, 10.423, 7.563], [4.142, 10.53, 7.752], [8.326, 2.084, 7.581], [5.465, 0.297, 8.918], [3.043, 8.326, 9.007], [0.486, 8.34, 9.139], [4.597, 4.068, 9.242], [7.396, 4.002, 9.248], [7.905, 12.451, 9.217], [6.202, 6.748, 9.877], [2.408, 1.231, 9.759], [1.706, 5.402, 10.309], [4.838, 10.602, 11.026], [5.07, 1.113, 11.382], [3.734, 7.592, 11.366], [2.058, 11.39, 11.52], [1.786, 2.864, 12.181], [4.754, 3.896, 12.427], [1.058, 8.788, 12.328], [7.564, 6.239, 12.557], [7.817, 0.502, 12.435], [6.853, 10.23, 13.39], [3.114, 0.56, 13.714], [5.339, 7.729, 13.821], [0.341, 4.212, 14.271], [2.814, 6.186, 14.99], [0.617, 11.11, 15.028], [6.068, 2.144, 14.99], [3.077, 9.533, 16.368], [5.878, 5.081, 16.633], [0.282, 1.269, 16.833], [-0.147, 7.888, 15.733], [3.35, 3.148, 16.497], [5.735, 11.452, 15.962], [5.708, 8.411, 17.856], [0.321, 4.073, 18.567], [3.054, -0.03, 17.98], [0.178, 10.432, 18.406], [2.464, 6.549, 18.119], [5.846, 1.647, 18.882], [-0.225, 7.671, 20.394], [3.251, 3.278, 19.993], [5.971, 11.158, 19.929], [6.02, 5.576, 19.631], [0.524, 0.984, 20.903], [3.084, 9.743, 20.179]]}, "structure_relaxed_in_r2scan": {"lattice_angstrom": [[8.351, 0.0, 0.0], [0.0, 12.527, 0.0], [-0.31, 1.959, 38.933]], "species": ["As", "Ga", "In", "In", "In", "La", "As", "Ga", "Ga", "Ga", "As", "La", "La", "La", "As", "La", "La", "La", "As", "Sb", "Ga", "Ga", "La", "La", "La", "Sb", "Sb", "Sb", "Sb", "Sb", "Sb", "Ga", "Ga", "Ga", "Ga", "Ga", "Ga", "As", "As", "As", "As", "As", "As", "Ga", "Ga", "Ga", "Ga", "Ga", "Ga", "Sb", "Sb", "Sb", "Sb", "Sb", "Sb", "Ga", "Ga", "Ga", "Ga", "Ga", "Ga", "As", "As", "As", "As", "As", "As", "Ga", "Ga", "Ga", "Ga", "Ga", "Ga", "Sb", "Sb", "Sb", "Sb", "Sb", "Sb", "Ga", "Ga", "Ga", "Ga", "Ga", "Ga", "As", "As", "As", "As", "As", "As", "Ga", "Ga", "Ga", "Ga", "Ga", "Ga", "Sb", "Sb", "Sb", "Sb", "Sb", "Sb", "Ga", "Ga", "Ga", "Ga", "Ga", "Ga", "La", "La", "La", "La", "As", "As", "As", "As", "La", "La", "As", "La", "As", "La", "La", "La", "In", "In", "In", "La", "La", "La", "La", "La", "La", "In", "In", "In", "La", "La", "La", "La", "La", "La", "La", "La", "La"], "cartesian_positions_angstrom": [[3.802, 10.892, -17.906], [6.275, 7.094, -16.569], [3.698, 4.654, -17.646], [6.528, 1.228, -16.98], [0.517, 8.515, -16.791], [1.117, 3.024, -16.389], [2.229, 6.337, -16.052], [4.754, 2.913, -15.866], [6.759, 4.5, -16.037], [5.92, 11.193, -16.516], [8.528, 0.457, -15.256], [3.723, 9.04, -15.395], [3.314, 0.396, -15.082], [7.716, 10.323, -14.147], [5.964, 7.662, -14.087], [0.102, 5.972, -13.926], [4.156, 5.195, -13.951], [6.854, 2.177, -13.423], [2.375, 10.715, -13.398], [1.745, 3.095, -13.141], [4.912, 11.204, -12.783], [6.343, 4.986, -11.664], [2.134, 8.576, -11.402], [2.107, 0.296, -11.247], [6.165, 8.344, -11.29], [8.22, 10.573, -10.436], [0.186, 6.15, -10.457], [4.045, 6.034, -10.457], [4.784, 2.109, -10.34], [7.678, 2.116, -10.254], [4.196, 10.568, -10.134], [-0.002, 8.36, -8.763], [8.224, 0.02, -8.634], [8.304, 4.181, -8.681], [4.185, 8.243, -8.679], [4.213, 4.098, -8.667], [4.282, 0.127, -8.556], [6.273, 0.004, -7.137], [6.261, 4.24, -7.249], [6.286, 8.334, -7.315], [2.07, 12.568, -7.322], [2.082, 4.108, -7.331], [2.077, 8.307, -7.333], [6.261, 10.406, -5.884], [6.271, 2.152, -5.876], [6.268, 6.282, -5.885], [2.091, 10.449, -5.948], [2.079, 2.081, -5.897], [2.083, 6.203, -5.933], [0.0, 10.439, -4.326], [8.351, 2.088, -4.326], [0.0, 6.264, -4.326], [4.176, 10.439, -4.326], [4.176, 2.088, -4.326], [4.176, 6.264, -4.326], [0.0, 0.0, -2.748], [8.351, 4.176, -2.748], [8.351, 8.351, -2.748], [4.176, 12.527, -2.748], [4.176, 4.176, -2.748], [4.176, 8.351, -2.748], [6.264, 0.0, -1.374], [6.264, 4.176, -1.374], [6.264, 8.351, -1.374], [2.088, 12.527, -1.374], [2.088, 4.176, -1.374], [2.088, 8.351, -1.374], [6.264, 10.439, 0.0], [6.264, 2.088, 0.0], [6.264, 6.264, 0.0], [2.088, 10.439, 0.0], [2.088, 2.088, 0.0], [2.088, 6.264, 0.0], [0.0, 10.439, 1.579], [8.351, 2.088, 1.579], [0.0, 6.264, 1.579], [4.176, 10.439, 1.579], [4.176, 2.088, 1.579], [4.176, 6.264, 1.579], [0.0, 0.0, 3.158], [8.351, 4.176, 3.158], [8.351, 8.351, 3.158], [4.176, 12.527, 3.158], [4.176, 4.176, 3.158], [4.176, 8.351, 3.158], [6.264, 0.0, 4.531], [6.264, 4.176, 4.531], [6.264, 8.351, 4.531], [2.088, 12.527, 4.531], [2.088, 4.176, 4.531], [2.088, 8.351, 4.531], [6.238, 10.389, 6.004], [6.377, 2.087, 5.795], [6.215, 6.286, 5.926], [2.088, 10.478, 5.971], [2.067, 2.093, 5.934], [2.033, 6.244, 5.841], [4.318, 2.226, 7.364], [-0.001, 6.118, 7.491], [4.055, 6.199, 7.502], [8.366, 10.409, 7.556], [4.148, 10.541, 7.711], [8.295, 2.073, 7.578], [5.48, 0.322, 8.9], [3.068, 8.299, 8.957], [0.517, 8.325, 9.128], [4.571, 4.093, 9.248], [7.4, 3.97, 9.302], [7.935, 12.429, 9.25], [6.245, 6.746, 9.873], [2.432, 1.294, 9.83], [1.608, 5.339, 10.516], [4.786, 10.576, 11.033], [5.1, 1.11, 11.369], [3.743, 7.6, 11.335], [2.034, 11.399, 11.473], [1.8, 2.856, 12.316], [4.75, 3.944, 12.441], [1.061, 8.776, 12.325], [7.593, 6.234, 12.524], [7.848, 0.512, 12.452], [6.792, 10.257, 13.407], [3.131, 0.465, 13.75], [5.387, 7.704, 13.851], [0.263, 4.204, 14.398], [2.779, 6.224, 14.94], [0.624, 11.032, 14.992], [5.99, 2.201, 14.985], [3.08, 9.423, 16.321], [5.824, 5.152, 16.842], [0.272, 1.193, 16.795], [-0.124, 7.812, 15.744], [3.183, 3.149, 16.393], [5.723, 11.515, 15.992], [5.734, 8.447, 17.965], [0.295, 4.005, 18.572], [3.062, -0.062, 18.058], [0.127, 10.514, 18.399], [2.438, 6.512, 18.147], [5.777, 1.8, 18.95], [-0.141, 7.675, 20.464], [3.226, 3.306, 20.003], [6.034, 11.204, 20.032], [6.043, 5.631, 19.82], [0.486, 1.078, 20.955], [3.225, 9.665, 20.172]]}}], "notes_on_the_results": {"notes": ["in cell 1 the two interfaces together are rich in the semiconductor's anions, as the search could choose among a face's endings and add atoms; a real contact with fewer to draw on could have another barrier", "at electron barriers under 0.19 eV the Fermi level is inside r²SCAN's own conduction band, whose electrons may hold the barrier up", "in its cell the two crystals have mixed, so the interface isn't abrupt: the barrier there is that of the mixed layer found, and not of the contact's own crystal and face, and the interface energy includes the heat of that reaction, as far as this thin cell and short search let it go", "the search could add or remove atoms at the chemical potentials given, as if from a reservoir, and the interface energy includes what that gained; had the two crystals been their only source, with pure elements left over or the alloy's proportions shifted, the same cells would give −1.86 J/m², or less if those elements reacted in turn", "along (001) this ordered alloy is a stack of pure planes, and the search tried only three of each face's four endings, so which parent compound's layer meets the contact, and a surplus of up to a plane, may come from that limit or from only a slight preference"]}, "run_times": ["structure search with the learned potential PET-MAD (146 atoms): 962 s on 16 vCPUs (AMD EPYC).", "r²SCAN relaxation in our DFT code (146 atoms): 295 s on 16 vCPUs (AMD EPYC).", "r²SCAN single point in our DFT code (146 atoms): 211 s on 60 vCPUs (AMD EPYC)."]}